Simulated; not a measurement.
{"formula": "CsRbGa2As2O7", "space_group": "Imm2", "property": "effective masses", "method": {"name": "r²SCAN without spin–orbit coupling or phonons, as the bare bands' conductivity masses, averaged over each edge's carriers at 300 K", "program": "The DFT code and BoltzTraP2 26.3.1", "known_error": "In our tests against HSE06 with spin–orbit coupling, r²SCAN's mean masses were 8% off for the electrons of 12 semiconductors and 13% off for the holes of nine, which were mostly too light."}, "notes": ["A carrier's mass is the harmonic mean over directions.", "The distance to the next band is the least at one k-point, among the states within 0.1 eV of the edge.", "Coordinates of k are in the reciprocal axes of the conventional cell.", "The remaining notes are on the crystal's structure and ground state.", "The gap in r²SCAN is typically 20 to 30% too narrow, by our tests."], "values": {"electron_mass_mₑ": 1.4, "electron_masses_by_direction_mₑ": {"along a": 1.2, "along b": 1.3, "along c": 1.9}, "electron_density_of_states_mass_mₑ": 2.1, "effective_density_of_conduction_states_at_300_K_per_cm3": 7.8e+19, "conduction_bottom_at": "near k = (0, 0, 0.69)", "distance_to_the_next_conduction_band_eV": 0.76, "hole_mass_mₑ": 2.9, "hole_masses_by_direction_mₑ": {"along b": 1.1, "along a": 9.3, "along c": 29}, "hole_density_of_states_mass_mₑ": 8.1, "effective_density_of_valence_states_at_300_K_per_cm3": 5.8e+20, "valence_top_at": "near k = (0.38, 0, 0)", "distance_to_the_next_valence_band_eV": 0.39}, "structure": {"cell": {"a": 5.58, "b": 9.979, "c": 8.884}, "sites": [["Cs", "2a", 0, 0, 0], ["Rb", "2b", 0, 0.5, 0.1546], ["Ga", "4d", 0, 0.3362, 0.7454], ["As", "4d", 0, 0.2103, 0.4167], ["O", "2b", 0, 0.5, 0.8325], ["O", "4d", 0, 0.3498, 0.5384], ["O", "8e", 0.2374, 0.267, 0.2993]], "relaxed_in": "r²SCAN", "starting_structure": "a calculated one from the Open Quantum Materials Database"}, "ground_state": {"method": "r²SCAN", "program": "dft", "energy_above_hull_meV_per_atom": 1, "magnetic_order": "none"}, "run_times": {"this_property": ["r²SCAN single point with band energies, 2 runs (13 atoms, 45 k-points): 6 s (bands at 1 k-point) and 38 s (bands at 51 k-points) on 4 vCPUs.", "r²SCAN single point with band energies, 4 runs (13 atoms, 45 k-points): from 10 s (bands at 250 k-points) to 21 s (bands at 320 k-points) on 16 vCPUs (AMD EPYC), summing to 60 s.", "BoltzTraP2, band interpolation and Boltzmann transport (13 atoms, 3 bands, 542 irreducible k-points): 5 s on 4 vCPUs (Intel Xeon).", "Together these used 19 vCPU-minutes."]}}